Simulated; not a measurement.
{"formula": "Ti2Rh2SbAs", "space_group": "Pm", "property": "point defect", "of": {"defect": "Sb vacancy", "site": ["Sb", "1b", 0.3691, 0.5, 0.6189]}, "method": {"name": "r²SCAN supercell at one k-point, searched from several starting structures in PBEsol, corrected for its size, and set against HSE06's band edges", "program": "VASP 6.6.1, with our DFT code for the band edges and the permittivity, and pydefect 0.10.1 for the correction"}, "caution": "Some of these results are doubtful; see the notes after them.", "structure": {"cell": {"a": 10.365, "b": 4.228, "c": 10.377, "beta": 109.5}, "sites": [["Ti", "1a", 0, 0, 0], ["Ti", "1a", 0.242, 0, 0.7521], ["Ti", "1a", 0.4932, 0, 0.4865], ["Ti", "1a", 0.7484, 0, 0.2462], ["Ti", "1b", 0.1203, 0.5, 0.363], ["Ti", "1b", 0.3678, 0.5, 0.1224], ["Ti", "1b", 0.6268, 0.5, 0.8768], ["Ti", "1b", 0.8684, 0.5, 0.6208], ["Rh", "1a", 0.2417, 0, 0.9986], ["Rh", "1a", 0.4967, 0, 0.7472], ["Rh", "1a", 0.7386, 0, 0.4892], ["Rh", "1a", 0.9984, 0, 0.2416], ["Rh", "1b", 0.1186, 0.5, 0.6287], ["Rh", "1b", 0.3684, 0.5, 0.3623], ["Rh", "1b", 0.6286, 0.5, 0.1279], ["Rh", "1b", 0.8779, 0.5, 0.8781], ["Sb", "1a", 0.4963, 0, 0.9988], ["Sb", "1a", 0.7474, 0, 0.7461], ["Sb", "1a", 0.9955, 0, 0.4949], ["Sb", "1b", 0.3691, 0.5, 0.6189], ["As", "1a", 0.2455, 0, 0.2447], ["As", "1b", 0.1212, 0.5, 0.8745], ["As", "1b", 0.6196, 0.5, 0.3692], ["As", "1b", 0.8733, 0.5, 0.1222]], "relaxed_in": "r²SCAN", "starting_structure": "a calculated one from the Open Quantum Materials Database"}, "values": {"host_band_gap_eV": 1.5, "stable_charges": [1, 0, -1, -2, -3], "further_charges_may_be_stable": true, "transition_levels": [{"charges": "+1/0", "above_valence_band_eV": 0.6, "below_conduction_band_eV": 0.89}, {"charges": "0/-1", "above_valence_band_eV": 0.86, "below_conduction_band_eV": 0.63}, {"charges": "-1/-2", "above_valence_band_eV": 0.93, "below_conduction_band_eV": 0.56}, {"charges": "-2/-3", "above_valence_band_eV": 1.24, "below_conduction_band_eV": 0.25}], "formation_energy_with_fermi_level_at_valence_band_top_eV": {"+1": 2.93, "0": 3.53, "-1": 4.39, "-2": 5.33, "-3": 6.57}, "formation_energy_with_fermi_level_in_mid_gap_eV": 3.53, "growth_for_these_energies": {"favours_the_defect": "most", "chemical_potentials_from_elements_at_0_K_eV": {"Sb": -1.15}, "in_equilibrium_with": ["the phases into which the crystal would decompose, in its place", "solid TiRhAs from OQMD", "solid TiRhSb (structure by analogy)", "solid Ti₃As₂ (structure by analogy)", "solid Ti₉Rh₁₁ from our own calculations"]}, "opposite_growth": {"chemical_potentials_from_elements_at_0_K_eV": {"Sb": -0.3}, "in_equilibrium_with": ["the phases into which the crystal would decompose, in its place", "solid TiRhAs from OQMD", "solid TiAs from the Materials Project", "solid RhSb₂ from the Materials Project"], "adds_to_formation_energy_eV": 0.85}, "unpaired_electrons": {"+1": 0, "0": 1, "-1": null, "-2": 3, "-3": 2}, "capture_of_a_carrier": {"charge_before": -1, "captures": "hole", "zero_phonon_line_eV": 0.86, "relaxation_energy_eV": 0.1, "mean_phonon_energy_meV": null, "huang_rhys_factor": null, "classical_barrier_to_nonradiative_capture_eV": null, "emission_peak_if_radiative_eV": 0.76, "emission_width_at_300_K_eV": 0.17}}, "ground_state": {"method": "r²SCAN", "program": "our DFT code", "energy_above_hull_meV_per_atom": 18, "magnetic_order": "none"}, "notes_on_the_results": {"notes": ["Charges from +3 to −3 were calculated, in a supercell of 72 atoms whose images lie 10.4 Å apart. There, at one mean-value k-point, away from Γ, VASP relaxed 19 defect structures with PBEsol, and then, with r²SCAN, the best at each charge that the defect held. A relaxation stops, often at its first step in the second functional, once it is predicted to gain under 4 meV more in the first or 8 meV in the second, and that gain is counted. One that runs out of steps may have up to 50 meV left. The size correction (after Kumagai and Oba) uses a static permittivity of 25 to 26 by axis. Of three sites it is on the one that is lowest at a charge of +1, by 0.15 and 0.15 eV in PBEsol. Its other charges were started only there, and on another site its levels may differ. Of the four sites that Sb has, only three were calculated.", "Aligned by the mean electrostatic potential, HSE06's valence-band top lies 0.22 eV below r²SCAN's, and its conduction-band bottom 0.33 eV above r²SCAN's, whose gap is 0.95 eV with the supercell's settings. These values leave out spin–orbit coupling, which narrows the ground state's gap by 0.04 eV. Unless it is said below, a deep level stays put while those edges move, so its depth changes by that edge's shift.", "At a charge of +1, its 4 nearest Rh (at first 2.61 to 2.66 Å away) move about 0.15 Å inwards, and its 6 nearest Ti (at first 3.02 to 3.09 Å away) move about 0.05 Å outwards. At a charge of 0, with one unpaired electron and 71% of the atoms' spin on three Ti, its 4 nearest Rh (at first 2.61 to 2.66 Å away) move about 0.1 Å inwards, and its 6 nearest Ti (at first 3.02 to 3.09 Å away) move by under 0.05 Å on average. At a charge of −1, with two unpaired electrons and 80% of the atoms' spin on five Ti, its 4 nearest Rh (at first 2.61 to 2.66 Å away) move about 0.05 Å inwards, and its 6 nearest Ti (at first 3.02 to 3.09 Å away) move by under 0.05 Å on average. At a charge of −2, with three unpaired electrons and 86% of the atoms' spin on six Ti, its 4 nearest Rh (at first 2.61 to 2.66 Å away) move about 0.05 Å inwards, and its 6 nearest Ti (at first 3.02 to 3.09 Å away) move about 0.05 Å inwards. At a charge of −3, with two unpaired electrons and 81% of the atoms' spin on five Ti, its 4 nearest Rh (at first 2.61 to 2.66 Å away) move by under 0.05 Å on average, and its 6 nearest Ti (at first 3.02 to 3.09 Å away) move about 0.1 Å inwards.", "These energies put the crystal 18 meV per atom above its competing phases of other formulas, which is within the functional's error, so it is taken as level with them, which narrows the chemical potentials' range or fixes them.", "At a charge of −1 the defect can capture a hole from the valence-band top, which frees 0.86 eV. The atoms then move, by 1.7 amu^½ Å in mass-weighted distance, and give 0.10 eV to phonons, so the emission peaks at 0.76 eV. Of that relaxation, 0.03 eV is the correction for the cell's size, mostly for the ions' polarisation beyond it. The motion and its forces are only those within the cell. They relax too little within the cell for the phonons' energy to be told from noise, but by a classical estimate the band is 0.17 eV wide at half its height at 300 K. As it came, that energy is 21 meV, for a Huang–Rhys factor of 4.8, which is only for information. The two states' parabolas cross 1.4 eV up, which is the classical barrier to capture without light. Any error in HSE06's gap passes into these energies. With so little relaxation the barrier can't be told from noise either. In our tests in GaN, this method's emission peaks were 0.15 to 0.9 eV too low.", "The spin isn't settled, since with no unpaired electrons the charge of −1 lies only about 0.07 eV higher than with two. That near the conduction-band bottom, and at so high a charge, (−2/−3) may not lie in the gap at all, given the error of the correction for the cell's size.", "A separate search, for the crystal's doping limits, found this defect lower, with a formation energy at the valence-band top of 6.39 eV at a charge of −3 and 7.67 eV at −4, though perhaps on another site. So a stable charge or a level may be missing or wrong here.", "The level (−2/−3) lies inside r²SCAN's own conduction band, and would leave the gap if it moved with that edge to HSE06's. The charge −1 is stable by only 0.03 eV, which is within this method's error, so it may not be stable at all. Each charge's spin was chosen at a k-point that splits degenerate levels, and in PBEsol unless another came close there, so a higher one may be the true one.", "The remaining notes are on the crystal's structure and ground state.", "Without spin–orbit coupling, a narrow gap in r²SCAN of a compound of Sb, Te, Hg or Tl can be too wide as well as too narrow."], "on_the_method": {"known_error": "This sort of defect wasn't checked systematically, but donors' levels deeper than 0.1 eV were 0.4 eV from measured ones on average, and anion vacancies' 0.6 eV; formation energies were 0.5 eV off for Schottky and Frenkel pairs, nearly all in halides, and a like calculation of neutral oxygen vacancies was 0.8 eV off."}}, "run_times": {"this_property": ["Our DFT code, r²SCAN single point (24 atoms, 24 k-points): 48 s on 4 vCPUs (Intel Xeon).", "Our DFT code, HSE06 single point with band energies (24 atoms, 48 k-points, bands at 3 k-points): 10 min on 32 vCPUs (Intel Xeon).", "Our DFT code, r²SCAN single point with band energies (24 atoms, 48 k-points, bands at 4 k-points): 10 s on 16 vCPUs (AMD EPYC).", "Our DFT code, r²SCAN DFPT Γ-point phonons, permittivity and Born charges with their ground state (24 atoms, 60 k-points, further k-points of its own for the field's response): 14 min on 16 vCPUs (Intel Xeon).", "pydefect, finite-size charge corrections, 23 runs: 2 to 3 s each on 4 vCPUs, summing to 53 s.", "Its runs, timed or not, include those on the perfect crystal, and any on an element, but not those behind its hull of competing phases."]}}